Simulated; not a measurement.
{"formula": "BaSrMgAs2", "space_group": "Cmc2_1", "property": "Raman spectrum", "method": {"name": "harmonic modes at Γ, from force constants by displacements in r²SCAN+rVV10, and Born charges and Raman tensors by perturbation theory in r²SCAN, with Placzek's formula for a powder's areas at 532 nm and 300 K, off resonance", "program": "The DFT code, with our own scripts for the modes, their symmetries and their areas", "known_error": "In our tests on 40 insulators, half of 110 measured Raman lines were met within 1.4%, and nine in ten within 7%; the line of largest area was the one that is measured strongest in 8 of 10 crystals (whose spectra we took from memory), and no efficiency was set against a measured one."}, "notes": ["Strongest means of largest area. Widths aren't calculated, and a narrow line may stand taller.", "Only a few kinds of bond are examined in naming a mode's motion, so it may also stretch others.", "Stability away from Γ wasn't calculated.", "The remaining notes are on the crystal's structure and ground state.", "The gap in r²SCAN+rVV10 is typically 20 to 30% too narrow, by our tests."], "caution": "Some of these results are doubtful; see the notes after them.", "values": {"lines_allowed_by_symmetry": 27, "strongest_line_cm-1": 265, "strongest_line_percent_of_area": 13, "strongest_line_efficiency_1e-9_per_cm_per_sr": 360, "total_efficiency_1e-9_per_cm_per_sr": 2800, "lines": [{"frequency_cm-1": 64, "symmetry": "A2", "area_percent_of_strongest": 25, "kinetic_energy_and_motion": "Ba 92%"}, {"frequency_cm-1": 68, "symmetry": "A1", "area_percent_of_strongest": 34, "kinetic_energy_and_motion": "Ba 68%, As 26%"}, {"frequency_cm-1": 71, "symmetry": "B1", "area_percent_of_strongest": 17, "kinetic_energy_and_motion": "Ba 57%, Sr 28%"}, {"frequency_cm-1": 78, "symmetry": "B2", "area_percent_of_strongest": "<1", "kinetic_energy_and_motion": "Ba 69%, As 20%"}, {"frequency_cm-1": 81, "symmetry": "A1", "area_percent_of_strongest": 54, "kinetic_energy_and_motion": "Sr 40%, Ba 35%, As 23%"}, {"frequency_cm-1": 89, "symmetry": "A1", "area_percent_of_strongest": 49, "kinetic_energy_and_motion": "Sr 48%, Ba 26%, As 25%"}, {"frequency_cm-1": 104, "symmetry": "B2", "area_percent_of_strongest": 28, "kinetic_energy_and_motion": "As 65%, Ba 19%"}, {"frequency_cm-1": 107, "symmetry": "A2", "area_percent_of_strongest": 62, "kinetic_energy_and_motion": "Sr 68%, As 26%"}, {"frequency_cm-1": 112, "symmetry": "B2", "area_percent_of_strongest": 15, "kinetic_energy_and_motion": "Ba 58%, As 29%"}, {"frequency_cm-1": 116, "symmetry": "A2", "area_percent_of_strongest": 11, "kinetic_energy_and_motion": "As 59%, Sr 27%"}, {"frequency_cm-1": 120, "symmetry": "A1", "area_percent_of_strongest": 81, "kinetic_energy_and_motion": "As 63%, Ba 28%"}, {"frequency_cm-1": 124, "symmetry": "B1", "area_percent_of_strongest": 30, "kinetic_energy_and_motion": "As 79%"}, {"frequency_cm-1": 129, "symmetry": "A2", "area_percent_of_strongest": 23, "kinetic_energy_and_motion": "As 94%"}, {"frequency_cm-1": 132, "symmetry": "B2", "area_percent_of_strongest": 7, "kinetic_energy_and_motion": "Sr 60%, As 15%"}, {"frequency_cm-1": 137, "symmetry": "A1", "area_percent_of_strongest": 29, "kinetic_energy_and_motion": "As 67%, Sr 26%"}, {"frequency_cm-1": 143, "symmetry": "A1", "area_percent_of_strongest": 79, "kinetic_energy_and_motion": "As 53%, Sr 38%"}, {"frequency_cm-1": 149, "symmetry": "B1", "area_percent_of_strongest": 6, "kinetic_energy_and_motion": "As 57%, Sr 42%"}, {"frequency_cm-1": 150, "symmetry": "B2", "area_percent_of_strongest": 1, "kinetic_energy_and_motion": "As 77%, Sr 16%"}, {"frequency_cm-1": 159, "symmetry": "A1", "area_percent_of_strongest": 10, "kinetic_energy_and_motion": "As 81%"}, {"frequency_cm-1": 160, "symmetry": "B2", "area_percent_of_strongest": 8, "kinetic_energy_and_motion": "As 67%, Sr 32%"}, {"frequency_cm-1": 163, "symmetry": "B2", "area_percent_of_strongest": 29, "kinetic_energy_and_motion": "As 76%, Sr 22%"}, {"frequency_cm-1": 190, "symmetry": "A1", "area_percent_of_strongest": 31, "kinetic_energy_and_motion": "Mg 83%, As 16%; stretches Mg–As"}, {"frequency_cm-1": 221, "symmetry": "B2", "area_percent_of_strongest": 9, "kinetic_energy_and_motion": "Mg 75%, Sr 18%; stretches Mg–As"}, {"frequency_cm-1": 257, "symmetry": "B2", "area_percent_of_strongest": 14, "kinetic_energy_and_motion": "Mg 91%; stretches Mg–As"}, {"frequency_cm-1": 265, "symmetry": "A1", "area_percent_of_strongest": 100, "kinetic_energy_and_motion": "Mg 86%; stretches Mg–As"}, {"frequency_cm-1": 273, "symmetry": "B1", "area_percent_of_strongest": 8, "kinetic_energy_and_motion": "Mg 85%; stretches Mg–As"}, {"frequency_cm-1": 274, "symmetry": "A2", "area_percent_of_strongest": 3, "kinetic_energy_and_motion": "Mg 86%; stretches Mg–As"}], "optical_modes_by_where_symmetry_allows_them": {"Raman": "5A2", "Raman and infrared": "9A1 + 4B1 + 9B2"}, "mean_electronic_permittivity": 7.75}, "structure": {"cell": {"a": 4.53, "b": 17.522, "c": 7.593}, "sites": [["Ba", "4a", 0, 0.2026, 0], ["Sr", "4a", 0, 0.0322, 0.3169], ["Mg", "4a", 0, 0.4079, 0.1643], ["As", "4a", 0, 0.1644, 0.5801], ["As", "4a", 0, 0.4435, 0.522]], "relaxed_in": "r²SCAN+rVV10", "starting_structure": "a calculated one, made by putting other elements into a structure from the Materials Project or the Crystallography Open Database and relaxing it with the learned potential PET-OMat"}, "ground_state": {"method": "r²SCAN+rVV10", "program": "dft", "energy_above_hull_meV_per_atom": 0, "magnetic_order": "none"}, "notes_on_the_results": {"notes": ["The line at 120 cm⁻¹ is 81% as strong as the strongest, so a small error could make them change places.", "In the vibration at 265 cm⁻¹, with the largest move of an atom taken as 0.1 Å, the first-order changes of length include −0.06 to +0.07 Å for Mg–As (2.67 to 2.82 Å long, and changing most at 2.79) and −0.02 to 0.00 Å for Sr–As (3.06 to 3.21 Å long, and changing most at 3.06).", "For the three strongest lines, the sites with at least 15% of the kinetic energy are: Mg (86%) in the A1 line at 265 cm⁻¹; As1 (63%) and Ba (28%) in the A1 line at 120 cm⁻¹; As2 (50%) and Sr (38%) in the A1 line at 143 cm⁻¹. An element's sites are numbered in the structure's order.", "With a least direct gap of only 1.44 eV in r²SCAN+rVV10, the Raman strengths are rough, and in our test a gap of 1.2 eV gave ZnO the wrong strongest line. They grow fast as a gap narrows, so any error in the gap shows in them, and a laser of 2.33 eV that is near the real gap, or above it, gives other strengths, by resonance.", "Polar modes are given at their transverse frequencies, with only the Raman area that is scattered within about 15 cm⁻¹ of those. Their longitudinal and oblique waves scatter at other frequencies, up to 294 cm⁻¹, and are left out of the lines, the total and the shares."]}, "run_times": {"this_property": ["r²SCAN+rVV10 finite-difference Γ-point phonons with their ground state (10 atoms, 80 k-points): 1.9 min on 16 vCPUs (AMD EPYC).", "r²SCAN DFPT permittivity and Born charges with their ground state (10 atoms, 80 k-points, 270-point k-mesh for the density and further k-points of its own for the field's response): 17 min on 4 vCPUs (AMD EPYC 7R43).", "r²SCAN DFPT Raman tensors and χ⁽²⁾ with their ground state (10 atoms, 75 k-points, 600-point k-mesh for the density and further k-points of its own for the field's response): 10 min on 16 vCPUs (Intel Xeon).", "Together these used 4.3 vCPU-hours."]}}